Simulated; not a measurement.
{"formula": "NiIr4CuGa2", "space_group": "P4/mmm", "property": "plasma frequency and Fermi velocity", "method": {"name": "r²SCAN", "program": "The DFT code and BoltzTraP2 26.3.1", "known_error": "In our tests on 28 metals, its plasma frequencies missed the measured ones by 13% in the median and were mostly too high, most of all in the magnets Fe and FeSn, at 1.7 and 2.6 times the measured."}, "notes": ["BoltzTraP2 interpolated the bands from 1152 irreducible k-points. The sums over the Fermi surface are at 300 K, without spin–orbit coupling. The plasma frequency is Drude's, unscreened. All electrons are taken to have one mean free path λ, which isn't calculated. Correlations that make electrons heavier are left out.", "These are the figures of the magnetic order that is given, and can change much with that order.", "The remaining notes are on the crystal's structure and ground state.", "r²SCAN can give a metal moments that are too large, or that the real one lacks, and can choose the wrong order."], "values": {"plasma_frequency_eV": 5.37, "rms_fermi_velocity_1e5_m_per_s": 5.81, "resistivity_times_mean_free_path_1e-16_ohm_m2": 11.5, "lowest_plasma_frequency_eV": 5.15, "highest_plasma_frequency_eV": 5.47, "resistivity_times_mean_free_path_along_best_axis_1e-16_ohm_m2": 10.8, "resistivity_times_mean_free_path_along_worst_axis_1e-16_ohm_m2": 13.3, "spin_polarisation_of_current_percent": 47}, "structure": {"cell": {"a": 4.216, "c": 5.97}, "sites": [["Ni", "1a", 0, 0, 0], ["Ir", "4i", 0, 0.5, 0.2472], ["Cu", "1d", 0.5, 0.5, 0.5], ["Ga", "1b", 0, 0, 0.5], ["Ga", "1c", 0.5, 0.5, 0]], "relaxed_in": "r²SCAN", "starting_structure": "a calculated one from the Open Quantum Materials Database"}, "ground_state": {"method": "r²SCAN", "program": "dft", "energy_above_hull_meV_per_atom": 46, "magnetic_order": "ferromagnetic"}, "notes_on_the_results": {"notes": ["The plasma frequency is 5.47 eV in the ab plane and 5.15 along c, with a root mean square of 5.37.", "The resistivity times λ is 10.8 × 10⁻¹⁶ Ω m² in the ab plane and 13.3 along c, with a harmonic mean of 11.5.", "The mean plasma frequency is 4.61 eV for the majority spin and 2.76 eV for the minority spin, which add in squares. In these sums the two spins have 0.18 and 0.25 states per eV and atom, with root-mean-square velocities of 7.64 and 3.94 × 10⁵ m/s. With one relaxation time, the current's spin polarisation is 47%, in favour of the majority spin."]}, "run_times": {"this_property": ["r²SCAN single point with band energies, 8 runs (8 atoms, 1,152 k-points, spin-polarised): from 15 s (bands at 75 k-points) to 25 s (bands at 576 k-points) on 16 vCPUs (AMD EPYC), summing to 2.9 min.", "BoltzTraP2, band interpolation and Boltzmann transport, 4 runs (8 atoms, 15 bands): from 22 s (450 irreducible k-points) to 30 s (1,152 irreducible k-points) on 4 vCPUs (AMD EPYC), summing to 1.8 min.", "Together these used 53 vCPU-minutes."]}}